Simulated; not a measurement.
{"material": "amorphous Zn₇₆Mg₂₄ oxide", "family": "amorphous oxide semiconductors", "design": {"base": "Zn", "second": "Mg", "second_percent": 24, "third": null, "third_percent": 0, "fourth": null, "fourth_percent": 0}, "nominal_atomic_percent": {"Mg": 12.0, "O": 50.0, "Zn": 38.0}, "method": "One cell of this glass, which learned potentials quenched from the melt and DFT then relaxed. One cell's values scatter about the glass's. Springs kept the hot anions from pairing. So fast a quench leaves more disorder than a real glass has, and the composition may really crystallise or unmix. VASP then calculated the cells in r²SCAN+rVV10 at one k-point, without spin. A cell counts as relaxed if no force is over 0.15 eV/Å. A learned potential proposes how the ions follow a strain or a field, and directions in which it slides are pinned. That can leave one cell's modulus a fifth too high. The moduli are Voigt's averages, an upper bound. Neighbours are counted within 1.32 times the cation's usual distance to its three nearest anions, and their means are over the cations. The mean bond length averages each kind of bond's median. The formation energy is from the elements' crystals and molecules, whose runs had their own cutoff and k-meshes, with no correction. The electrons' responses are plain r²SCAN's. ε∞ is from our DFT code, by perturbation theory on a 3×3×3 mesh, with the cells as VASP had relaxed them. The ions' part of κ is VASP's, with Born charges from a finite field at one k-point. The spectrum is VASP's, of independent electrons on a 3×3×3 mesh, with the empty bands raised by HSE06's shift. Tauc's line is fitted where α is 30,000 to 200,000 per cm, and no gap is given where it ends well below the cells' lowest transitions. The index is at 633 nm, from our DFT code's ε∞, with that spectrum's dispersion.", "check_against_measurements": {"summary": "Against measurements on dense films and bulk glasses of oxides and oxynitrides, this method's mean error, and its root-mean-square error in a change, were: density 1% low and 5% (45 cases); Young's modulus 18% low and 21% (29 cases); index 1% high and 3% (34 cases); dielectric constant κ 3% low and 37% (76 cases); Tauc gap 13% low and 23% (31 cases, and 1 with no value). Over amorphous materials of all sorts, they were 1% high and 2% for 50 bond lengths, and 1% high and 13% for 53 coordination numbers. No formation energy or thermal conductivity was compared. Those cases had ε∞ from VASP's finite field at one k-point, so the index and κ with our DFT code's ε∞ haven't been compared with measurements.", "properties": {"density": {"bar": "met", "least_change_taken_as_resolved": "12%"}, "Young's modulus": {"bar": "missed, with an error in a change of 21% (23% among films), against a bar of 11% and 64% for predicting no change", "least_change_taken_as_resolved": "26%"}, "refractive index": {"bar": "missed, with an error in a change of 4.1% among films, against a bar of 3.5% and 19% for predicting no change", "least_change_taken_as_resolved": "7%"}, "dielectric constant κ": {"bar": "missed, with an error in a change of 37% (45% among films), against a bar of 15% and 90% for predicting no change", "least_change_taken_as_resolved": "57%"}, "mean bond length": {"bar": "missed, with an error in a change of 2.7% among films, against a bar of 2% and 22% for predicting no change", "least_change_taken_as_resolved": "4%"}, "mean coordination number": {"bar": "missed, with an error in a change of 13% (15% among films), against a bar of 10% and 69% for predicting no change", "least_change_taken_as_resolved": "17%"}}}, "atoms_in_the_cell": {"Mg": 12, "O": 50, "Zn": 38}, "density_g_per_cm3": 4.885, "youngs_modulus_gpa": 94.186, "mean_coordination": 4.06, "mean_bond_length_angstrom": 1.982, "formation_energy_ev_per_atom": -1.835, "static_dielectric_constant": 11.247, "refractive_index": 2.018, "bulk_modulus_gpa": 97.134, "shear_modulus_gpa": 35.186, "electronic_dielectric_constant": 3.865, "hse06_gap_between_levels_at_gamma_ev": 2.741, "failures": [], "structure_from_the_learned_potential": {"cubic_cell_side_angstrom": 10.694, "positions_angstrom": {"Mg": [[3.156, 2.327, 0.707], [8.186, 3.249, 8.445], [8.635, 9.541, 1.931], [10.48, 6.62, 10.199], [6.339, 1.161, 1.195], [9.849, 9.073, 7.754], [4.523, 10.382, 9.718], [1.381, 2.918, 3.839], [9.175, 9.499, 4.72], [2.88, 7.953, 0.11], [5.675, 4.095, 0.687], [7.226, 4.429, 3.184]], "O": [[5.219, 0.79, 2.827], [0.076, 7.405, 8.367], [6.487, 0.269, 5.742], [5.276, 3.155, 5.232], [6.662, 5.843, 0.53], [2.191, 8.696, 6.44], [9.908, 8.384, 3.273], [8.17, 7.871, 5.425], [8.809, 4.715, 7.221], [8.243, 0.043, 3.488], [1.629, 4.787, 2.901], [6.503, 3.666, 9.399], [10.049, 4.874, 0.238], [3.88, 6.994, 1.511], [3.605, 3.29, 7.994], [8.038, 3.2, 4.448], [10.644, 5.646, 5.387], [8.978, 7.927, 0.057], [5.317, 0.669, 8.201], [10.435, 10.39, 1.394], [10.311, 10.088, 6.132], [3.469, 6.455, 4.666], [7.663, 10.612, 0.434], [1.05, 4.57, 8.465], [3.192, 6.783, 9.128], [8.896, 5.538, 2.81], [1.035, 7.659, 0.651], [9.298, 2.486, 9.835], [2.672, 9.604, 9.566], [2.561, 9.379, 2.739], [3.272, 0.678, 5.399], [4.742, 1.408, 0.052], [7.128, 8.147, 2.236], [6.578, 5.725, 4.633], [4.963, 4.344, 2.699], [1.48, 1.955, 10.473], [2.293, 3.698, 5.435], [6.476, 6.555, 7.82], [1.192, 1.34, 7.435], [10.541, 2.277, 4.962], [8.267, 1.828, 7.16], [10.192, 2.721, 2.2], [2.406, 1.838, 2.528], [10.425, 10.3, 9.174], [5.136, 8.734, 4.249], [3.677, 4.179, 0.211], [5.475, 8.646, 10.154], [7.935, 9.33, 8.153], [5.039, 8.731, 7.081], [7.073, 3.003, 1.633]], "Zn": [[7.425, 5.694, 6.325], [7.443, 8.964, 10.014], [0.821, 8.813, 2.407], [3.247, 5.164, 1.873], [1.983, 8.077, 8.201], [6.916, 8.34, 6.834], [1.799, 5.51, 4.788], [6.735, 5.577, 9.357], [0.72, 1.321, 1.516], [1.658, 3.194, 7.24], [5.005, 2.558, 3.37], [8.291, 6.69, 1.384], [9.561, 3.916, 5.45], [3.309, 0.305, 3.395], [4.755, 5.012, 4.648], [0.35, 3.436, 9.902], [3.836, 8.049, 5.74], [5.687, 7.502, 1.078], [9.124, 1.775, 3.57], [6.689, 7.559, 4.023], [7.163, 0.327, 7.672], [3.032, 4.821, 9.142], [6.326, 10.321, 3.924], [9.546, 6.765, 4.23], [10.598, 4.772, 2.117], [3.7, 7.919, 3.182], [1.619, 10.498, 6.166], [10.549, 5.757, 7.377], [0.058, 9.124, 10.609], [1.52, 0.487, 9.163], [10.059, 1.279, 6.61], [3.729, 2.509, 6.142], [4.879, 7.541, 8.596], [8.773, 3.302, 0.835], [9.196, 0.643, 10.243], [4.689, 10.588, 6.486], [6.958, 2.155, 5.618], [5.02, 2.438, 8.991]]}}, "structure_relaxed_by_dft": {"cubic_cell_side_angstrom": 10.672, "positions_angstrom": {"Mg": [[3.155, 2.328, 0.705], [8.167, 3.232, 8.439], [8.627, 9.519, 1.912], [10.442, 6.62, 10.19], [6.33, 1.16, 1.191], [9.83, 9.062, 7.734], [4.521, 10.363, 9.693], [1.392, 2.925, 3.827], [9.157, 9.482, 4.701], [2.885, 7.921, 0.084], [5.671, 4.099, 0.676], [7.191, 4.413, 3.179]], "O": [[5.208, 0.776, 2.812], [0.064, 7.401, 8.362], [6.478, 0.255, 5.722], [5.274, 3.138, 5.205], [6.666, 5.839, 0.549], [2.162, 8.67, 6.41], [9.864, 8.355, 3.252], [8.154, 7.867, 5.41], [8.787, 4.691, 7.219], [8.236, 0.044, 3.471], [1.62, 4.784, 2.89], [6.498, 3.667, 9.398], [10.017, 4.875, 0.239], [3.874, 6.985, 1.493], [3.612, 3.296, 7.966], [8.028, 3.202, 4.44], [10.621, 5.633, 5.387], [8.972, 7.931, 0.087], [5.304, 0.669, 8.178], [10.411, 10.379, 1.369], [10.286, 10.076, 6.113], [3.455, 6.452, 4.653], [7.644, 10.595, 0.432], [1.04, 4.563, 8.446], [3.18, 6.769, 9.096], [8.862, 5.516, 2.829], [1.049, 7.639, 0.645], [9.283, 2.478, 9.819], [2.673, 9.584, 9.549], [2.521, 9.351, 2.806], [3.265, 0.672, 5.393], [4.732, 1.403, 0.053], [7.11, 8.151, 2.248], [6.541, 5.709, 4.624], [4.95, 4.338, 2.682], [1.485, 1.956, 10.457], [2.31, 3.701, 5.415], [6.46, 6.516, 7.801], [1.197, 1.346, 7.415], [10.538, 2.277, 4.949], [8.245, 1.821, 7.15], [10.173, 2.72, 2.188], [2.421, 1.847, 2.527], [10.412, 10.284, 9.139], [5.115, 8.715, 4.238], [3.682, 4.17, 0.199], [5.46, 8.633, 10.135], [7.925, 9.298, 8.141], [5.031, 8.706, 7.069], [7.051, 2.996, 1.637]], "Zn": [[7.374, 5.613, 6.311], [7.433, 8.944, 9.997], [0.809, 8.76, 2.398], [3.235, 5.155, 1.859], [1.973, 8.067, 8.179], [6.906, 8.296, 6.833], [1.79, 5.513, 4.778], [6.767, 5.579, 9.358], [0.729, 1.32, 1.523], [1.655, 3.199, 7.21], [4.969, 2.547, 3.347], [8.289, 6.695, 1.419], [9.551, 3.907, 5.438], [3.314, 0.295, 3.391], [4.715, 4.989, 4.638], [0.346, 3.43, 9.885], [3.821, 8.052, 5.718], [5.684, 7.501, 1.086], [9.102, 1.777, 3.555], [6.669, 7.54, 4.03], [7.149, 0.307, 7.647], [3.023, 4.813, 9.114], [6.322, 10.287, 3.903], [9.502, 6.751, 4.25], [10.558, 4.766, 2.127], [3.687, 7.893, 3.165], [1.604, 10.481, 6.128], [10.513, 5.758, 7.37], [0.1, 9.119, 10.573], [1.525, 0.498, 9.14], [10.038, 1.288, 6.607], [3.74, 2.493, 6.137], [4.874, 7.513, 8.578], [8.743, 3.305, 0.827], [9.199, 0.636, 10.244], [4.682, 10.555, 6.466], [6.951, 2.138, 5.599], [5.013, 2.439, 8.981]]}}, "run_times": ["melt and quench on the learned potential PET-MAD-S 1.6, 3 runs (100 atoms): 2,295 to 3,267 s each on 16 vCPUs (AMD EPYC, Intel Xeon).", "r²SCAN response to a field in our DFT code, 4 runs (100 atoms): 26 to 27 s each on one H100."]}